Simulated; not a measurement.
{"formula": "SiC", "space_group": "F-43m", "property": "point defect", "of": {"defect": "Re on Si's site"}, "method": {"name": "HSE06 supercell at one k-point, with the atoms relaxed from where r²SCAN left them after a search in PBEsol, and corrected for its size, with r²SCAN's changes of energy in a larger supercell of 144 atoms", "program": "VASP 6.6.1, with our DFT code for the band gap and the permittivities, and pydefect 0.10.1 for the correction", "known_error": "Twelve levels of V to Ni in five semiconductors, none an oxide or halide, lay 0.2 eV too near the valence band on average and up to 0.75; those tests had no larger supercell, no relaxation in the hybrid and no 4d or 5d guest. This method failed a later check on impurities of many sorts, though it would have passed without the cases in Ge. It missed 11 of 52 measured levels, and we allowed at most a fifth. With each missed one put at a band edge, it was off by 17% of the gap on average, and a guess of mid-gap by 24%. That leaves out 54 more, which it hadn't settled or hadn't been run for. Of the 33 in hosts other than Ge it missed 2, and was off by 9%, against that guess's 24%."}, "notes": ["Spin–orbit coupling is left out, though it is strong in the 5d shell of Re, so any level or spin that involves that shell is less sure.", "The remaining notes are on the crystal's structure and ground state.", "The gap in r²SCAN is typically 20 to 30% too narrow, by our tests."], "caution": "Some of these results are doubtful; see the notes after them.", "values": {"stable_charges": null, "transition_levels": null}, "structure": {"cell": {"a": 4.356}, "sites": [["Si", "4a", 0, 0, 0], ["C", "4c", 0.25, 0.25, 0.25]], "relaxed_in": "r²SCAN", "starting_structure": "a measured one from the Crystallography Open Database"}, "ground_state": {"method": "r²SCAN", "program": "our DFT code", "energy_above_hull_meV_per_atom": 0, "magnetic_order": "none"}, "notes_on_the_results": {"notes": ["Charges from +3 to −3 were calculated, in a supercell of 72 atoms whose images lie 9.7 Å apart. There, at one mean-value k-point, away from Γ, VASP relaxed 26 defect structures with PBEsol, and then, with r²SCAN, the best at each charge that the defect held. A relaxation stops, often at its first step in the second functional, once it is predicted to gain under 4 meV more in the first or 8 meV in the second, and that gain is counted. One that runs out of steps may have up to 50 meV left. The size correction (after Kumagai and Oba) uses a static permittivity of 9.8.", "VASP then relaxed the perfect cell and seven of the defect's structures in HSE06, on the same lattice. The perfect cell's atoms hardly moved. The valence-band top is the perfect cell's highest level, moved by r²SCAN's step from its k-point to the true top, and the gap of 2.2 eV is HSE06's by our DFT code.", "With r²SCAN, VASP also relaxed the states that are stable or nearly so in a larger supercell, of 144 atoms whose images lie 12.7 Å apart, and corrected them likewise. That changed their energies by −0.24 eV at +3, −0.10 eV at +2, −0.02 eV at +1 and +0.07 eV at 0. HSE06 wasn't run in that cell, and its energies at those charges are given the same changes. A still larger cell might move a level by up to as much again, either way.", "Its levels in HSE06 aren't settled, since not every run finished soundly.", "Counting from the valence-band top, the study from r²SCAN's energies, in the same gap, has (+3/+2) at 0.08 eV; (+2/+1) at 0.48 eV; (+1/0) at 2.23 eV.", "These further numbers aren't settled. By HSE06's own states, at +3, +2, 0, −1, −2 and −3, (+2/0) lies 1.06 eV below the conduction-band bottom.", "The functionals r²SCAN and DD-RSH-CAM agree that this defect can turn positive (a donor level), but not on its charges: in r²SCAN it is stable at a charge of +3, +2, +1 and 0; in DD-RSH-CAM at +2, +1 and 0. A level counts here however deep it is, and needn't dope the crystal. The defect has no settled list of charges in HSE06. Of the levels that can be compared, (+2/+1) differs most: r²SCAN and DD-RSH-CAM put it 22% and 11% of the way up their gaps, and differ by 11% of the gap. Levels that aren't settled in HSE06 are left out of this comparison, and the functionals may differ more on those. These results aren't independent: each hybrid starts from r²SCAN's structures and spins and tries no other charge, and r²SCAN takes HSE06's band edges.", "Across a series of dopants on Si's site in this crystal, r²SCAN, HSE06 and DD-RSH-CAM mostly agree on the trend of the levels that all three give as values. Among 16 dopants, 63 pairs of those levels have the same charges and lie at least 5% of the gap apart in some functional, and all three put 58 of these pairs in the same order. That leaves out any level that one of them doesn't settle, on which they may agree less. On whether a dopant can turn positive, negative, both or neither anywhere in the gap, they agree for 14 of the 20 whose stable charges all three give."]}, "run_times": {"this_property": ["Our DFT code, r²SCAN single point (2 atoms, 432 k-points): 3 s on 4 vCPUs (AMD EPYC).", "Our DFT code, HSE06 single point with band energies (2 atoms, 432 k-points, bands at 1 k-point): 4 s on 16 vCPUs (AMD EPYC).", "Our DFT code, r²SCAN single point with band energies (2 atoms, 10×10×10 k-mesh, bands at 4 k-points): 3 s on 4 vCPUs (AMD EPYC).", "Our DFT code, r²SCAN DFPT Γ-point phonons, permittivity and Born charges with their ground state (2 atoms, 432 k-points, further k-points of its own for the field's response): 5 s on 4 vCPUs (AMD EPYC).", "pydefect, finite-size charge corrections, 40 runs: 2 to 3 s each on 4 vCPUs (AMD EPYC), summing to 94 s.", "Its runs, timed or not, include those on the perfect crystal, and the semilocal search for the defect's structures."]}}